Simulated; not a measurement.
{"formula": "NaLi2PdCl6", "space_group": "P1", "property": "magnetic ground state among collinear orders", "method": {"name": "r²SCAN", "program": "dft", "known_error": "On insulators without a U in our tests, it told rightly whether a magnet has a net moment or is an antiferromagnet in 124 of 135, missed measured ordered moments by 0.4 μB on average, and gave an order to 9 of 22 that really have none. Its competing phases and elements may have used any of our builds. Put on one zero, their energies agreed within 0.13 meV per atom in nine of ten, but about one magnetic run in fifty ended in another state."}, "notes": ["The moments are spins alone, and a site's is that within a sphere whose radius is about 0.4 of its atom's shortest bond.", "A label such as Cl2 counts that element's sites, in the structure's order."], "caution": "Some of these results are doubtful; see the notes after them.", "values": {"magnetic_order": "ferromagnetic", "kind_of_order_is_decided_in_this_method": false, "net_moment_μB_per_formula_unit": 1.0, "magnetisation_T": 0.055, "site_moments_μB": {"Pd": 0.55, "Cl2": 0.12, "Cl5": 0.16}, "list_of_orders": [{"order": "spins opposed in none of the Pd–Pd pairs at 6.34 Å, all at 6.89 Å and all at 7.18 Å", "energy_meV_per_magnetic_atom": -0.3}, {"order": "spins opposed in half of the Pd–Pd pairs at 6.34 Å, half at 6.89 Å and all at 7.18 Å", "energy_meV_per_magnetic_atom": -0.2}, {"order": "spins opposed in half of the Pd–Pd pairs at 6.34 Å, all at 6.89 Å and none at 7.18 Å", "energy_meV_per_magnetic_atom": 0.0}, {"order": "spins opposed in all of the Pd–Pd pairs at 6.34 Å, half at 6.89 Å and all at 7.18 Å", "energy_meV_per_magnetic_atom": 0.0}, {"order": "parallel spins", "energy_meV_per_magnetic_atom": 0}]}, "structure": {"cell": {"a": 6.345, "b": 6.342, "c": 6.89, "alpha": 65.6, "beta": 62.57, "gamma": 62.5}, "sites": [["Na", "1a", 0, 0, 0], ["Li", "1a", 0.2965, 0.2757, 0.1189], ["Li", "1a", 0.8233, 0.8131, 0.5762], ["Pd", "1a", 0.4871, 0.4897, 0.5396], ["Cl", "1a", 0.0982, 0.4336, 0.7797], ["Cl", "1a", 0.2202, 0.8882, 0.3121], ["Cl", "1a", 0.4351, 0.692, 0.7833], ["Cl", "1a", 0.5627, 0.2477, 0.3155], ["Cl", "1a", 0.6795, 0.0912, 0.8049], ["Cl", "1a", 0.8693, 0.5702, 0.316]], "relaxed_in": "r²SCAN", "starting_structure": "a calculated one from the Alexandria database"}, "ground_state": {"method": "r²SCAN", "program": "dft", "energy_above_hull_meV_per_atom": 48}, "notes_on_the_results": {"notes": ["By their coarse meshes of k-points, the list's energies can be several meV off.", "The lowest orders that were compared lie within 1 meV per magnetic atom of each other, so in this method the crystal would order only below about 10 K, if at all, unless other pairs of spins couple more strongly.", "The magnetic order is undecided, since the lowest states are too close to rank with confidence. One of them has opposed spins and no net moment, and the values are for another.", "No state is clearly lower than this one, of those found from nine collinear starts. The list's distances and energies, per Pd, are from rougher runs with fewer k-points, on the structure relaxed from parallel spins. With the full k-points, and relaxed only where that promised a gain, the best other state lies 0.3 meV per Pd lower. That is so slight that parallel spins are shown by convention. The gap depends on the order: in r²SCAN and on the same k-points, another state, with opposed spins and no net moment, has a gap that is 0.07 eV wider. The list leaves out further states, from 0.0 up.", "Without a U, the gap in r²SCAN of a compound with moments on an open d shell can be several times too narrow."]}}